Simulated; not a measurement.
{"formula": "MgTaNiIr", "space_group": "F-43m", "property": "band gap and magnetic moments under pressure", "method": {"name": "r²SCAN, from cells of slightly less and more volume with the shape and atoms relaxed, at 0 K", "program": "dft", "known_error": "In our tests of r²SCAN on nine mostly stiff crystals without moments, the gap's dE/d ln V was on average 1.0 eV from the measured one and its dE/dP 7 meV per GPa, though a soft crystal's error per GPa can be many times that, and those tests say nothing of a magnet's slopes."}, "notes": ["The remaining notes are on the crystal's structure and ground state.", "r²SCAN can choose the wrong magnetic order, or give one to a crystal that really has none."], "caution": "Some of these results are doubtful; see the notes after them.", "values": {"gap_slope_with_pressure_meV_per_GPa": -3.5, "gap_slope_with_log_volume_eV": 0.7, "least_direct_gap_slope_with_log_volume_eV": 0.32, "log_moment_slope_with_log_volume": 1.06, "hydrostatic_bulk_modulus_GPa": 200}, "structure": {"cell": {"a": 6.184}, "sites": [["Mg", "4a", 0, 0, 0], ["Ta", "4b", 0.5, 0.5, 0.5], ["Ni", "4c", 0.25, 0.25, 0.25], ["Ir", "4d", 0.75, 0.75, 0.75]], "relaxed_in": "r²SCAN", "starting_structure": "a calculated one from the Alexandria database"}, "ground_state": {"method": "r²SCAN", "program": "dft", "energy_above_hull_meV_per_atom": 39, "band_gap_eV": 0.08, "band_gap_with_spin_orbit_eV": 0.0, "magnetic_order": "antiferromagnetic"}, "notes_on_the_results": {"notes": ["With 1% less and more volume (steps of 0.01 in ln V), and the shape and atoms relaxed, in the same magnetic order, the pressure changes by +2.04 and −1.95 GPa, which is a bulk modulus of 200 GPa.", "The r²SCAN gap changes by −7 meV when squeezed and by +7 meV when stretched, so dE/d ln V is 0.70 eV and dE/dP is −3.5 meV per GPa.", "The least direct gap changes by −3 meV when squeezed and by +3 meV when stretched, so its dE/d ln V is 0.32 eV and its dE/dP is −1.6 meV per GPa.", "The integral of the spin density's size, which is 0.31 μB per atom, changes by −1.07% when squeezed and by +1.04% when stretched, so d ln m/d ln V is 1.06.", "A slope of under 1 eV in the volume is within the method's error, so even its sign is unsure.", "Spin–orbit coupling closes the gap in r²SCAN, so these values, which leave it out, may be far off.", "The remaining notes are on the crystal's structure and ground state.", "Calculated moments can open a gap as narrow as this crystal's in one that is really a metal, as r²SCAN's do in TaSe₂, though a real gap may also be wider."]}, "run_times": {"this_property": ["r²SCAN relaxation in a fixed cell, 5 runs (8 atoms, 864 k-points, spin-polarised): from 16 s (1 step) to 34 s (3 steps) on 16 vCPUs (Intel Xeon), summing to 1.8 min.", "r²SCAN single point with band energies, 3 runs (8 atoms, 864 k-points, bands at 181 k-points, spin-polarised): 25 to 47 s each on 16 vCPUs, summing to 1.7 min.", "Together these used 56 vCPU-minutes."]}}